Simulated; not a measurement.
{"formula": "Ba6AuSn2", "space_group": "P2_1/c", "property": "electric field gradients and quadrupole couplings", "method": {"name": "r²SCAN", "program": "dft", "known_error": "In our tests on 74 crystals, none a known magnet or with a U, 83 quadrupole couplings lay typically 10% from the measured ones, but small ones can be far off, and in four salts with nearly degenerate d orbitals Fe's Mössbauer splittings were mostly 1.6 to 3 times too large."}, "notes": ["The gradients are for atoms at rest. Vzz is the tensor's principal value of largest size. A coupling is the size of eQVzz/h, for the isotope's tabulated quadrupole moment Q (Stone, IAEA, INDC(NDS)-0833, 2021). A site's number counts its element's sites in the structure's order. The gradients are calculated with harder PAW data than usual, which can change the gradients at elements other than Au by about a tenth.", "Spin–orbit coupling is left out, which can move the gradients at and beside Au and Sn. In our tests it moved some heavy elements' by next to nothing, and Bi's in Bi₂Se₃ by over half.", "The gradients are those of the magnetic state, whose order, uneven filling of the orbitals or slight distortion can give a site a gradient or an asymmetry that the structure's symmetry forbids. Where it makes a site's atoms differ, the largest is given. An NQR line leaves out the hyperfine field of that order, which would split it.", "The remaining notes are on the crystal's structure and ground state.", "r²SCAN can give a metal moments that are too large, or that the real one lacks, and can choose the wrong order."], "caution": "Some of these results are doubtful; see the notes after them.", "values": {"sites": {"Ba1": {"Vzz_1e21_V_per_m2": 9.94, "asymmetry": 0.16, "isotope": "137Ba", "quadrupole_coupling_size_MHz": 56.7, "highest_NQR_line_MHz": 28.5}, "Ba2": {"Vzz_1e21_V_per_m2": 4.93, "asymmetry": 0.73, "isotope": "137Ba", "quadrupole_coupling_size_MHz": 28.1, "highest_NQR_line_MHz": 15.2}, "Ba3": {"Vzz_1e21_V_per_m2": -11.8, "asymmetry": 0.2, "isotope": "137Ba", "quadrupole_coupling_size_MHz": 67.6, "highest_NQR_line_MHz": 34.0}, "Sn": {"Vzz_1e21_V_per_m2": -6.3, "asymmetry": 0.69}}}, "structure": {"cell": {"a": 7.943, "b": 9.432, "c": 13.743, "beta": 123.96}, "sites": [["Ba", "4e", 0.0959, 0.1824, 0.4356], ["Ba", "4e", 0.2751, 0.6713, 0.4328], ["Ba", "4e", 0.3939, 0.0398, 0.2616], ["Au", "2a", 0, 0, 0], ["Sn", "4e", 0.1932, 0.1145, 0.7427]], "relaxed_in": "r²SCAN", "starting_structure": "a calculated one from the Alexandria database"}, "ground_state": {"method": "r²SCAN", "program": "dft", "energy_above_hull_meV_per_atom": 93, "magnetic_order": "ferromagnetic", "kind_of_order_is_decided_in_this_method": false}, "notes_on_the_results": {"notes": ["By Löwdin's projections, Au's d orbitals hold 9.70 electrons, and dxy + dx²−y² − (dxz + dyz)/2 − dz² is +0.02, with z along the axis of Vzz. These counts move charge from anions to cations, so they compare only between sites with like neighbours, and to about 0.03 electron. A positive imbalance makes Vzz more positive, but uneven p orbitals, which aren't counted, often outweigh it.", "At Ba1, Ba2, Ba3 and Sn, a coarser mesh of k-points may change the gradient by up to a quarter, or by 0.04 × 10²¹ V/m² where it is small."]}, "run_times": {"this_property": ["r²SCAN single point with electric field gradients, 2 runs (18 atoms, spin-polarised, 800 eV cutoff): 11 min (120 k-points) and 34 min (240 k-points) on 32 vCPUs (Intel Xeon).", "r²SCAN single point (18 atoms, 120 k-points, spin-polarised): 12 min on 16 vCPUs (Intel Xeon).", "Together these used 27 vCPU-hours."]}}